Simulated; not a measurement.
{"formula": "InVF3", "space_group": "C2/m", "property": "refractive index and optical absorption", "method": {"name": "r²SCAN+U+rVV10 by independent particles, moved to HSE06's gap, without excitons, local fields, phonons or spin–orbit coupling", "program": "dft", "known_error": "We have no test on magnets, and in our tests on 54 other crystals with direct gaps over 1.2 eV, it missed the refractive index measured below the gap by 3% on average."}, "notes": ["In a magnet one shift for all transitions is crude, and those within an ion's own shell, which colour many such crystals, are missing. Local fields would lower the index and the absorption most for light polarised perpendicular to its layers. In our tests on four layered semiconductors, that index less the one within the layers was 0.2 to 0.6 too high, so a large birefringence may be half the real one, and a small one many times too small or of the wrong sign.", "Spin–orbit coupling, which is left out, may change the gap and this spectrum.", "HSE06 can hold up moments and open a false gap in a compound that is really a metal, as many with one d electron or a mixed valence are.", "The onsets share the error of HSE06's gap. In our tests on 44 magnetic insulators of 3d metals, HSE06 missed the measured gap, mostly an edge of absorption, by 0.7 eV on average, and was usually too wide.", "Coordinates of k are in the reciprocal axes of the conventional cell.", "The remaining notes are on the crystal's structure and ground state.", "In our tests on five chlorides and bromides, the gap in r²SCAN with a U was up to 1.5 eV too narrow. We have tested no fluoride, whose gap may be several eV too narrow.", "r²SCAN+U+rVV10 can choose the wrong magnetic order, or give one to a crystal that really has none."], "caution": "Some of these results are doubtful; see the notes after them.", "structure": {"cell": {"a": 9.675, "b": 4.147, "c": 8.734, "beta": 108.85}, "sites": [["In", "4i", 0.1464, 0, 0.3537], ["V", "4i", 0.3696, 0, 0.0603], ["F", "4i", 0.1411, 0, 0.9527], ["F", "4i", 0.3408, 0, 0.2776], ["F", "4i", 0.4044, 0, 0.8349]], "relaxed_in": "r²SCAN+U+rVV10 (U = 1 eV on V)", "starting_structure": "a calculated one from the Alexandria database"}, "values": {"refractive_index_at_long_wavelengths": 1.97, "electronic_permittivity": 3.87, "refractive_index_at_589_nm": 2.24, "refractive_index_at_589_nm_by_polarisation": {"at 21° from a": 1.96, "at 40° from c": 2.32, "along b": 2.41}, "birefringence_at_long_wavelengths": 0.242, "birefringence_at_589_nm": 0.447, "abbe_number": null, "onset_of_direct_absorption_at_1_per_μm_eV": 2.06, "onset_above_band_gap_eV": 0.14, "onset_of_direct_absorption_at_10_per_μm_eV": 3.89, "direct_absorption_at_589_nm_per_μm": 2.1, "efficiency_of_an_ideal_solar_cell_0.5_μm_thick_by_direct_absorption_percent": 19.2}, "ground_state": {"method": "r²SCAN+U+rVV10", "program": "dft", "energy_above_hull_meV_per_atom": 100, "magnetic_order": "antiferromagnetic"}, "notes_on_the_results": {"notes": ["Every transition is moved up by 0.83 eV, which makes the least direct gap 2.01 eV, as in HSE06. The band gap in HSE06 is 1.92 eV, and without phonons nothing is absorbed between the two.", "The transition across r²SCAN+U+rVV10's least direct gap, at a point near k = (0, 0.59, 0), is weak: its Kane energy 2|p|²/m is 0.02 eV, as a mean over polarisations. The first transition at that point whose mean Kane energy is 1 eV or more lies 2.12 eV higher.", "Some polarisation reaches 1 per μm at 2.04 eV, and at 2.26 eV all of them do, a spread of 0.22 eV. The first polarisation lies along b and the last at 7° from a, 90° apart.", "Up to 9 eV, the mean ε₂, smoothed by 0.1 eV, has peaks of 0.66 at 2.5 eV, 8.2 at 4.5 eV, 2.3 at 5.9 eV and 2.5 at 6.9 eV.", "Light of 589 nm lies above the direct gap, so the index there is the real part of a complex one, which we haven't tested and which can change fast with the wavelength. The mean index rises by 0.0092 from 656 to 486 nm, for an Abbe number of 135.0, which doesn't count, since the crystal absorbs at or near those wavelengths.", "Sunlight (AM1.5G) offers 16.4 mA/cm² above the band gap of 1.92 eV, of which a film 500 nm thick on a mirror, with no reflection at its front, absorbs 12.9 by direct transitions. With only the radiative loss of a perfect absorber with that gap, a film's efficiency would be 19.2%.", "The remaining notes are on the crystal's structure and ground state.", "The crystal's relaxation moved far from the starting structure.", "Another structure of this formula, one from Alexandria in space group Pm-3m, lies 40 meV per atom below the crystal."]}, "run_times": {"this_property": ["HSE06 single point with band energies (10 atoms, 50 k-points, bands at 8 k-points, spin-polarised): 34 s on 16 vCPUs (AMD EPYC).", "r²SCAN+U+rVV10 single point with independent-particle optics (10 atoms, 240 k-points, 92 bands, k·p interpolation between the k-points, spin-polarised): 56 s on 16 vCPUs (AMD EPYC).", "r²SCAN+U+rVV10 single point with independent-particle optics (10 atoms, 240 k-points, 1 k-point for the optics, 24 empty bands, spin-polarised): 55 s on 16 vCPUs (AMD EPYC).", "Together these used 39 vCPU-minutes."]}}